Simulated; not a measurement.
{"formula": "Cu2GeS3", "space_group": "Cc", "property": "sound speeds, the Debye temperature, and rough estimates of the thermal conductivity", "method": {"name": "Christoffel's equation for sound, starting from the crystal as relaxed in r²SCAN", "program": "VASP 6.6.1", "run_in": "r²SCAN", "by_quantity": ["Debye temperature, longitudinal speed of sound, transverse speed of sound: r²SCAN, from the elastic constants"], "in_general": "The elastic constants, from strained cells in the ground state's own method, give the speeds and the Debye temperature. Cahill's model gives the conductivity of a glass, and Slack's formula a rough one for the crystal, with no scattering calculated and the anharmonicity guessed from Poisson's ratio. In our test on 51 measured crystals, with r²SCAN's elastic constants, Slack's was typically off by a factor of 2.6, either way. The ground state's own program gives the stresses. Our own scripts fit the elastic constants to them, and apply the published formulas."}, "structure": {"cell": {"a": 6.423, "b": 11.213, "c": 6.442, "beta": 108.99}, "sites": [["Cu", "4a", 0, 0.0845, 0], ["Cu", "4a", 0.0046, 0.2522, 0.4989], ["Ge", "4a", 0.0202, 0.4124, 0.0182], ["S", "4a", 0.3797, 0.0824, 0.1324], ["S", "4a", 0.3808, 0.2474, 0.6258], ["S", "4a", 0.3845, 0.4153, 0.1243]], "relaxed_in": "r²SCAN", "starting_structure": "a calculated one from the Materials Project"}, "values": {"longitudinal_sound_speed_of_a_polycrystal_in_km/s": 5.43, "shear_sound_speed_of_a_polycrystal_in_km/s": 2.88, "Debye_mean_of_the_sound_speeds_in_km/s": 3.18, "highest_sound_speed_in_any_direction_in_km/s": 5.86, "lowest_sound_speed_in_any_direction_in_km/s": 2.27, "acoustic_impedance_of_a_polycrystal_in_MRayl": 24.3, "Debye_temperature_from_the_elastic_constants_in_K": 359, "least_lattice_thermal_conductivity_at_300_K_by_Cahill's_model_in_W/(m_K)": 0.81, "lattice_thermal_conductivity_at_300_K_by_Slack's_formula_in_W/(m_K)": 3.7}, "notes_on_the_results": {"notes": ["Sound, from the elastic constants by VASP's r²SCAN: in a polycrystal 5.43 km/s lengthwise and 2.88 in shear, from a bulk modulus of 82.5 GPa, a shear modulus of 37.0 GPa and a density of 4.48 g/cm³. Its acoustic impedance is 24.3 MRayl.", "The three waves' speeds in km/s are 5.72, 3.09 and 2.57 along a; 5.70, 3.35 and 2.27 along b; 5.53, 2.97 and 2.60 along c. Over all directions they range from 2.27 to 5.86.", "Debye temperature: 359 K, from a mean speed of 3.18 km/s, which is over the single crystal's directions and weights the slowest waves most.", "Cahill's model gives 0.81 W/(m K) at 300 K for the conductivity that its lattice would have as a glass, which is roughly the least that it could have.", "Slack's formula gives 3.7 W/(m K) at 300 K, for 12 atoms in the primitive cell and a Grüneisen parameter of 1.80, which is only guessed from Poisson's ratio, 0.30. No scattering of phonons was calculated."]}, "run_times": {"this_calculation": ["The learned potential PET-OMat, finite-difference Hessian to precondition DFT's relaxation, 8 runs (12 atoms): 9 to 10 s each on 4 vCPUs (AMD EPYC), summing to 75 s.", "VASP, r²SCAN relaxation in a fixed cell for the elastic constants, 8 runs (12 atoms, 9×9×9 k-mesh): from 13 min to 54 min (both of those: 3 steps) on 32 vCPUs, summing to 4.0 h.", "Together these used 127 vCPU-hours."]}}